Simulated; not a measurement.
{"formula": "Dy2Cu(SO4)2(TeO3)2", "space_group": "P-1", "property": "lattice thermal conductivity", "of": {"temperature_K": 300}, "method": {"name": "the phonons' Boltzmann equation with three-phonon, four-phonon and isotope scattering but none by spins, and wave-like tunnelling between branches, on forces from r²SCAN", "program": "Our DFT code, phono3py 4.13 and FourPhonon 1.3, with our own scripts for the force constants", "known_error": "In our test of r²SCAN near 300 K on 44 crystals that are bonded in three dimensions, it lay typically 13% above single crystals' measured values and 50% above polycrystals', and one in ten was off by a factor of 2. None of those was a metal or a magnet, or held hydrogen."}, "notes": ["The conductivity is a mean over directions, for the perfect lattice as it is at 0 K, whether or not that survives to this temperature.", "The force constants were fitted to the forces in 70 randomly displaced supercells, with Born charges found by perturbation theory in our DFT code with PBEsol+U, on the crystal as relaxed in that, with a U of 7 eV on Cu.", "The forces are those of the antiferromagnetic state that was calculated, at 0 K. Heat that the spins carry is left out, and so is their scattering of phonons. That scattering would lower the lattice's part, above all where the spins are disordered. In our test at 300 K, MnF₂, MnO and MnTe, and NiO and Fe₂O₃ with a U, came out at 0.7 to 1.4 times their measured conductivities, but Cr₂O₃ at 3.4 times.", "The strongest bonds set the cubic forces' share, which says little of a loosely held atom.", "The carriers' medians are weighted by the heat that each mode carries, and that of the free path needn't be the product of the other two. These medians follow whichever modes still carry the heat, so more scattering can raise them.", "Branches are counted from the lowest at each wavevector.", "The phonons' mesh has 315 wavevectors, and a listed mode's share of the heat is that of all its equivalent wavevectors together. The modes nearest Γ also stand for the longer waves that the mesh misses, so their shares, and those of the lowest frequencies, depend on the mesh. The four-phonon rates are sampled at random, so the lifetime and share of a mode that is scattered mostly that way can be far off.", "Tunnelling between branches is in the conductivity, and is left out of the shares of the heat and of the medians.", "The 4f levels of Dy, which scatter phonons and hold heat in a real crystal, are left out.", "An element's sites are numbered in the order in which the structure lists them.", "The heat capacity and the diffusivity too are the vibrations' alone.", "Wavevectors q are in the reciprocal axes of the conventional cell.", "Our tests of these vibrations against measurement had no crystal with a partly filled 4f shell in the core.", "The values leave out spin–orbit coupling.", "The remaining notes are on the crystal's structure and ground state.", "Dy is calculated as trivalent, with its 4f electrons held in the core, so their moment and levels are left out. Its PAW file is pslibrary's, regenerated with an added f projector that was set by agreement with VASP.", "The ground state's values with spin–orbit coupling are our DFT code's without it, plus the changes that VASP finds in r²SCAN, since our DFT code can't add it with our PAW files that hold 4f electrons in the core.", "r²SCAN can choose the wrong magnetic order, or give one to a crystal that really has none."], "caution": "The crystal's structure or ground state is in some doubt; see the notes after the results.", "values": {"conductivity_W_per_m_K": 2.3, "conductivity_by_axis_W_per_m_K": {"a": 2.7, "b": 1.9, "c": 2.1}, "principal_conductivities_W_per_m_K": [1.7, 2.4, 2.8], "isotopically_pure_conductivity_W_per_m_K": 2.3, "conductivity_in_100_nm_grains_W_per_m_K": 1.8, "conductivity_by_axis_within_one_100_nm_grain_W_per_m_K": {"a": 2.2, "b": 1.4, "c": 1.6}, "frequency_below_which_heat_is_carried_in_100_nm_grains_cm-1": {"50%": 53, "90%": 263}, "percent_of_heat_by_the_lowest_three_branches_in_100_nm_grains": 68, "lattice_thermal_diffusivity_mm2_per_s": 1.0, "isochoric_heat_capacity_MJ_per_m3_K": 2.21, "heat_carriers": {"median_free_path_nm": 21, "median_speed_km_per_s": 2.4, "median_lifetime_ps": 8.2, "percent_of_heat_capacity_that_carries_half_the_heat": 0.79}, "frequency_below_which_heat_is_carried_cm-1": {"50%": 45, "90%": 194}, "percent_of_heat_by_frequency_cm-1": {"0 to 50": 58, "50 to 100": 23, "100 to 150": 6, "150 to 200": 3, "200 to 250": 2, "250 to 300": 2, "300 to 350": 1, "350 to 400": 1, "over 400": 5}, "percent_of_heat_by_branch": {"1": 26, "2": 29, "3": 20, "4": 2, "5": 2, "6": 1, "7 to 63": 19}, "modes_that_carry_the_most_heat": [{"branch": 3, "at": "q = (1/9, 0, 0)", "equivalent_wavevectors": 2, "frequency_cm-1": 34, "speed_km_per_s": 4.2, "lifetime_ps": 22, "percent_of_heat": 3.2}, {"branch": 3, "at": "q = (0, 1/7, 1/5)", "equivalent_wavevectors": 2, "frequency_cm-1": 38, "speed_km_per_s": 4.1, "lifetime_ps": 16, "percent_of_heat": 2.5}, {"branch": 2, "at": "q = (0, 1/7, 0)", "equivalent_wavevectors": 2, "frequency_cm-1": 19, "speed_km_per_s": 2.7, "lifetime_ps": 41, "percent_of_heat": 2.1}, {"branch": 2, "at": "q = (1/9, 0, 0)", "equivalent_wavevectors": 2, "frequency_cm-1": 22, "speed_km_per_s": 3.0, "lifetime_ps": 29, "percent_of_heat": 2.1}, {"branch": 3, "at": "q = (0, 0, 1/5)", "equivalent_wavevectors": 2, "frequency_cm-1": 38, "speed_km_per_s": 3.7, "lifetime_ps": 16, "percent_of_heat": 1.9}, {"branch": 3, "at": "q = (0, 1/7, 0)", "equivalent_wavevectors": 2, "frequency_cm-1": 31, "speed_km_per_s": 4.4, "lifetime_ps": 14, "percent_of_heat": 1.9}, {"branch": 2, "at": "q = (1/9, 1/7, 1/5)", "equivalent_wavevectors": 2, "frequency_cm-1": 26, "speed_km_per_s": 2.5, "lifetime_ps": 34, "percent_of_heat": 1.9}, {"branch": 2, "at": "q = (1/9, 0, 1/5)", "equivalent_wavevectors": 2, "frequency_cm-1": 27, "speed_km_per_s": 2.8, "lifetime_ps": 28, "percent_of_heat": 1.8}], "heat_capacity_weighted_anharmonic_linewidth_percent_of_frequency": 2.4, "cubic_forces_at_classical_thermal_displacements_percent_of_harmonic": 13, "four_phonon_percent_of_heat_carrying_phonons_scattering": 15, "tunnelling_percent_of_conductivity": 12}, "structure": {"cell": {"a": 5.159, "b": 7.832, "c": 8.118, "alpha": 62.38, "beta": 74.08, "gamma": 85.28}, "sites": [["Dy", "2i", 0.066, 0.2501, 0.5209], ["Cu", "1a", 0, 0, 0], ["Te", "2i", 0.4926, 0.7273, 0.1531], ["S", "2i", 0.257, 0.7459, 0.7504], ["O", "2i", 0.1413, 0.743, 0.9371], ["O", "2i", 0.1485, 0.5837, 0.7385], ["O", "2i", 0.1763, 0.921, 0.5934], ["O", "2i", 0.2524, 0.9275, 0.1569], ["O", "2i", 0.2536, 0.5591, 0.3888], ["O", "2i", 0.2708, 0.1866, 0.7562], ["O", "2i", 0.4469, 0.2599, 0.287]], "relaxed_in": "r²SCAN", "starting_structure": "a measured one from the Crystallography Open Database"}, "ground_state": {"method": "r²SCAN", "program": "our DFT code", "energy_above_hull_meV_per_atom": 0, "magnetic_order_without_4f_moments": "antiferromagnetic"}, "notes_on_the_results": {"notes": ["The direction of the lowest principal value lies 26° from b.", "The conductivity would be 20% higher without four-phonon scattering, and unchanged in the relaxation-time approximation.", "Our own correction for the longest sound waves, which phono3py's mesh samples poorly, gives 15% of the conductivity.", "The grains' walls are taken to scatter every phonon. The conductivity in grains includes 0.28 W/(m K) of tunnelling, which was calculated again with the walls' scattering added to the modes' widths. The values by axis within one grain include tunnelling.", "Tunnelling isn't calculated again for the mean values without four-phonon scattering and with one isotope of each element, but is held at 0.28 W/(m K).", "By the fitted force constants, the lowest optical mode at Γ is 76 cm⁻¹, with 45% of its kinetic energy on O (20% on O2 and 12% on O7), 37% on Dy and 13% on Te; and the lowest mode of the waves that double the cell, at q = (0, 1/2, 1/2), is 37 cm⁻¹, with 45% of its kinetic energy on Te, 24% on Dy and 20% on O. Under 40 cm⁻¹ the fit can be off by tens of cm⁻¹, and can hide a weak instability. A mode can be low because its atoms are heavy, so these shares needn't show which atom is held most loosely.", "A separate calculation of its harmonic spectrum, by frozen waves, found no imaginary mode at its own wavevectors.", "The remaining notes are on the crystal's structure and ground state.", "Without a U, the gap in r²SCAN of a compound with moments on an open d shell can be several times too narrow."]}, "run_times": {"this_property": ["Drawing of randomly displaced supercells: 5 s on 4 vCPUs (AMD EPYC).", "Our DFT code, r²SCAN single point, 74 runs (spin-polarised): from 40 s (126 atoms, 4 k-points) to 4.4 min (210 atoms, 9 k-points) on 16 vCPUs, summing to 2.0 h.", "Our DFT code, PBEsol+U single point, 3 runs (42 atoms, spin-polarised): from 21 s (18 k-points) to 81 s (80 k-points) on 16 vCPUs (AMD EPYC), summing to 2.1 min.", "Our DFT code, PBEsol+U search for the lowest filling of the orbitals (42 atoms, 8 k-points, spin-polarised, light settings): 28 s on 4 vCPUs (AMD EPYC).", "Our DFT code, PBEsol+U relaxation (42 atoms, 18 k-points, spin-polarised, 11 steps): 3.7 min on 16 vCPUs (AMD EPYC).", "Our DFT code, PBEsol+U single point with band energies, 2 runs (42 atoms, 80 k-points, spin-polarised): 93 s (bands at 45 k-points) and 2.1 min (bands at 87 k-points) on 16 vCPUs (AMD EPYC).", "Our DFT code, PBEsol+U DFPT permittivity and Born charges with their ground state (42 atoms, 32 k-points, 32-point k-mesh for the field's response in a reduced basis, spin-polarised): 8.7 min on 32 vCPUs (AMD EPYC).", "phono3py and FourPhonon, phonon Boltzmann transport with three-phonon scattering and randomly sampled four-phonon processes, after a fit of force constants to given forces (21 atoms, 315 three-phonon q-points): 17 min on 16 vCPUs (AMD EPYC).", "Together these used 44 vCPU-hours."]}}